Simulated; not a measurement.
{"formula": "Tl3Cr2PuTe6", "space_group": "C2/m", "property": "relaxed structure and formation energy", "method": {"name": "r²SCAN+rVV10", "program": "dft", "known_error": "On compounds of Pa to Cm in our tests, with or without rVV10, it missed over 50 measured formation enthalpies by 0.07 to 0.08 eV per atom and 147 volumes by 2.2% on average."}, "notes": ["A learned potential took the relaxation's first steps, and DFT finished it. No distortion of lower symmetry was looked for, except any that an order of spins or orbitals brings, so the crystal may be unstable against one.", "The values with spin–orbit coupling rest on a further run, with no atom moved and the spins started along c. All the others leave it out. With Pa to Cm we haven't tested the coupling's effect on the formation energy against measurement, and it can differ much between functionals and between programs.", "The hull is built from a list of measured and predicted phases of these elements, in the same method. Most of those were relaxed by a learned potential and then loosely by DFT, which in a few left the potential's cell as it was.", "In our tests the cohesive energies of 22 transition metals missed by 0.4 eV per atom on average, and a compound carries its elements' errors in proportion.", "In our tests the cohesive energies of Th to Cm missed by up to 1 eV per atom.", "Without spin–orbit coupling, which lowers free atoms of Tl, Pb, Bi and Po, the cohesive energy is too high.", "The density takes Pu's mass number as 244.", "The states at the Fermi level are averaged over about 0.1 eV.", "A label such as Tl1 counts that element's sites, in the structure's order.", "Our list of phases has no other structure of this formula, so none was compared.", "A partly filled 5f shell has several states in r²SCAN, and a calculation can end in one that is up to 0.1 eV per atom above the lowest, with another gap and another ranking of the magnetic orders. In our tests, r²SCAN's volumes for metals with moments on plutonium ran from 6% too small to 10% too large.", "The moments on plutonium are the spins alone, without the orbital moment, which opposes the spin and is usually as large or larger. The real moments on plutonium, and their order, may be quite different, and in many such metals they vanish. With five 5f electrons plutonium's real moment is about 1 μB at most, and with six it is zero, so a larger spin here doesn't mean a larger real moment.", "Plutonium has no stable isotope, so this crystal is radioactive.", "r²SCAN+rVV10 can give a metal moments that are too large, or that the real one lacks, and can choose the wrong order."], "caution": "Some of these results are doubtful; see the notes after them.", "structure": {"cell": {"a": 7.329, "b": 12.438, "c": 8.34, "beta": 106.74}, "sites": [["Tl", "2a", 0, 0, 0], ["Tl", "4g", 0, 0.3493, 0], ["Cr", "4h", 0, 0.1691, 0.5], ["Pu", "2d", 0, 0.5, 0.5], ["Te", "4i", 0.1979, 0, 0.6894], ["Te", "8j", 0.2521, 0.3182, 0.7055]], "relaxed_in": "r²SCAN+rVV10", "before_relaxation": {"source": "a calculated one from the Alexandria database", "space_group": "C2/m", "cell": {"a": 7.277, "b": 12.495, "c": 8.504, "beta": 106.71}, "sites": [["Tl", "2a", 0, 0, 0], ["Tl", "4g", 0, 0.346, 0], ["Cr", "4h", 0, 0.168, 0.5], ["Pu", "2d", 0, 0.5, 0.5], ["Te", "4i", 0.1994, 0, 0.6895], ["Te", "8j", 0.2485, 0.3186, 0.6988]]}}, "values": {"formation_energy_eV_per_atom": -0.596, "energy_above_hull_meV_per_atom": 39, "cohesive_energy_eV_per_atom": 3.37, "band_gap_eV": 0.0, "states_at_fermi_level_per_eV_per_atom": 0.15, "unenhanced_sommerfeld_coefficient_mJ_per_K2_per_mol_of_atoms": 0.36, "density_g_per_cm3": 7.88, "volume_Å3_per_atom": 30.34, "magnetic_order": "ferromagnetic", "kind_of_order_is_decided_in_this_method": true, "net_moment_μB_per_formula_unit": 11.07, "formation_energy_with_spin_orbit_eV_per_atom": -0.557, "band_gap_with_spin_orbit_eV": 0.0, "states_at_fermi_level_with_spin_orbit_per_eV_per_atom": 0.22, "dimensions_of_bonding": 3, "is_polar": false, "nearest_neighbours_Å": {"Cr–Te": 2.77, "Pu–Te": 3.07, "Tl–Te": 3.31}, "neighbours": {"Tl1": "6 Te (2 at 3.31 and 4 at 3.45 Å)", "Tl2": "6 Te (2 at 3.33, 2 at 3.44 and 2 at 3.49 Å) and 1 Tl at 3.75 Å", "Cr": "6 Te (2 at 2.77, 2 at 2.82 and 2 at 2.84 Å) [CrTe₆ octahedron, angles 81 to 98°]", "Pu": "6 Te (2 at 3.07 and 4 at 3.10 Å) [PuTe₆ octahedron, angles 83 to 97°]", "Te1": "2 Cr at 2.77 Å (99° apart), 1 Pu at 3.07 Å and 3 Tl (1 at 3.31 and 2 at 3.44 Å)", "Te2": "2 Cr at 2.82 and 2.84 Å, 1 Pu at 3.10 Å and 3 Tl (1 at 3.33, 1 at 3.45 and 1 at 3.49 Å)"}, "lowest_mixture_of_other_formulas": [{"formula": "TlCrTe2", "space_group": "P-3m1", "share_of_atoms": 0.667, "formation_energy_eV_per_atom": -0.432, "structure_is_from": "the Materials Project"}, {"formula": "TlPuTe2", "space_group": "R-3m", "share_of_atoms": 0.333, "formation_energy_eV_per_atom": -1.043, "structure_is_from": "Alexandria"}], "energy_above_that_mixture_meV_per_atom": 39}, "notes_on_the_results": {"notes": ["Through its 6 Te, each Tl shares edges with 6 Tl, 4 Cr and 2 Pu, and corners with 4 Cr and 2 Pu. Through its 6 Te, Cr shares edges with 6 Tl, 3 Cr and 3 Pu, and corners with 6 Tl. Through its 6 Te, Pu shares edges with 6 Tl and 6 Cr, and corners with 6 Tl.", "The formation energy is relative to hcp Tl, antiferromagnetic bcc Cr, distorted δ-Pu (not its usual form, antiferromagnetic in r²SCAN+rVV10, unlike the real metal) and trigonal Te.", "It has no gap, as the valence and conduction bands overlap, by at least 0.60 eV. DFT can miss strong correlation in the 5f bands of plutonium, so the real states at the Fermi level may be quite different.", "With spin–orbit coupling it has no gap, as the valence and conduction bands, of both spins together, overlap by at least 0.53 eV. Without it there is none, as they overlap by at least 0.60 eV. The two overlaps come from different k-points, so a change in them needn't all be the coupling's."]}, "run_times": {"relaxation_and_ground_state": ["The learned potential PET-OMat, first guess at the structure, which DFT may not use (12 atoms): 8 s on 4 vCPUs (AMD EPYC).", "r²SCAN+rVV10 single point (12 atoms, 24 k-points, spin-polarised): 66 s on 4 vCPUs (AMD EPYC).", "r²SCAN+rVV10 single point, 19 runs (spin-polarised, light settings): from 32 s (24 atoms, 60 k-points) to 7.1 min (24 atoms, 48 k-points) on 16 vCPUs, summing to 39 min.", "r²SCAN+rVV10 relaxation, 4 runs (spin-polarised): from 2.9 min (12 atoms, 240 k-points, 4 steps) to 5.4 min (24 atoms, 147 k-points, 5 steps) on 16 vCPUs (AMD EPYC), summing to 16 min.", "r²SCAN+rVV10 single point with band energies, 3 runs (12 atoms, 294 k-points, spin-polarised): from 2.0 min (bands at 10 k-points) to 3.4 min (bands at 37 k-points) on 16 vCPUs, summing to 7.7 min.", "r²SCAN+rVV10 single point with density of states (12 atoms, 48 k-points, 384-point k-mesh for the density of states, spin-polarised): 94 s on 16 vCPUs (Intel Xeon).", "r²SCAN+rVV10+SOC single point with density of states (12 atoms, 48 k-points, 384-point k-mesh for the density of states): 7.3 min on 16 vCPUs (AMD EPYC).", "r²SCAN+rVV10+SOC single point with band energies (12 atoms, 48 k-points, bands at 19 k-points): 11 min on 16 vCPUs (Intel Xeon).", "Together these used 22 vCPU-hours."]}}